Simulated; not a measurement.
{"formula": "Ti4O", "space_group": "Pmmm", "property": "surface energy and work function", "of": {"face": "(0 1 1)", "terminations": ["2 Ti, with Ti2O2 at 0.36 Å beneath it as cut", "2 Ti, with Ti2O at 0.36 Å beneath it as cut"]}, "method": {"name": "r²SCAN on a slab", "program": "dft", "known_error": "In our r²SCAN tests, work functions were 0.2 eV too low on average and up to 0.7 (37 faces of 16 crystals), and five elements' mean surface energies within 21% of measurement; compounds' are untested."}, "notes": ["The surface stress is rough: in our test on one face of a metal, it went from 0.8 to 1.9 N/m with the mesh and the thickness.", "The cut breaks 44.7 Ti–Ti (2.85 to 3.06 Å) and 6.7 Ti–O (2.04 Å) bonds per nm², for the two new faces together.", "The slab's two sides differ, so its energy and stress are their means, and any pair of numbers is in the order of the terminations.", "The slab is bare and stoichiometric. A learned potential (PET-OMat) chose its cut and starting positions, from which r²SCAN relaxed it, with its middle held. A reconstruction may have been missed, and no other thickness was tried."], "values": {"mean_surface_energy_J_per_m2": 2.17, "work_function_eV": [3.77, 3.97], "mean_tensile_surface_stress_averaged_over_directions_N_per_m": 1.7, "outer_atoms_move_out_from_slab_middle_A": [{"Ti": -0.19}, {"Ti": {"least": -0.17, "greatest": -0.07}}]}, "structure": {"cell": {"a": 4.453, "b": 5.782, "c": 8.222}, "sites": [["Ti", "1a", 0, 0, 0], ["Ti", "1d", 0.5, 0, 0.5], ["Ti", "1e", 0, 0.5, 0], ["Ti", "1h", 0.5, 0.5, 0.5], ["Ti", "4u", 0, 0.2522, 0.3269], ["Ti", "4v", 0.5, 0.2507, 0.175], ["O", "1b", 0.5, 0, 0], ["O", "1c", 0, 0, 0.5], ["O", "1f", 0.5, 0.5, 0]], "relaxed_in": "r²SCAN", "starting_structure": "a calculated one from the Open Quantum Materials Database", "slab": {"atoms": 45, "thickness_A": 14.2, "surface_cell": {"a": 4.45, "b": 10.05, "gamma": 90.0}}}, "ground_state": {"method": "r²SCAN", "program": "dft", "energy_above_hull_meV_per_atom": 16, "magnetic_order": "none"}, "notes_on_the_results": {"notes": ["The remaining notes are on the crystal's structure and ground state.", "Another structure of this formula, one built by analogy with a form of Zr₄O, in space group R-3, lies 9 meV per atom below the crystal."]}, "run_times": {"this_property": ["The learned potential PET-OMat, first guess at the structure, which DFT may not use (15 atoms): 12 s on 4 vCPUs (AMD EPYC).", "The learned potential PET-OMat, screening and relaxations of candidate slabs, 3 runs (at most 112 atoms): from 54 s (1 face) to 4.0 min (15 faces) on 16 vCPUs (Intel Xeon), summing to 6.5 min.", "r²SCAN relaxation in a fixed cell, 4 runs (cell with vacuum): from 1.8 min (30 atoms, 63 k-points, 6 steps) to 5.2 min (45 atoms, 36 k-points, 5 steps) on 16 vCPUs (Intel Xeon), summing to 12 min.", "r²SCAN single point, 8 runs: from 33 s (15 atoms, 1,040 k-points) to 5.0 min (60 atoms, 70 k-points, cell with vacuum) on 16 vCPUs (Intel Xeon), summing to 15 min.", "Together these used 9.0 vCPU-hours.", "These runs were for 4 cuts of its faces together."]}}